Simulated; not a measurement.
{"film": "amorphous InGaZnO₄ of low density (5.24 g/cm³)", "defect": "two H in an oxygen vacancy", "method": "Plane-wave PAW DFT in VASP 6.6.1, with the potentials In_d, Ga_d_GW, Zn, O and H, at 450 eV, in a periodic amorphous cell of about 72 metal atoms, made self-consistent at the one k-point (¼, ¼, ¼). Each run begins with a rough one in PBEsol, which in a charged cell gives a BRMIX warning, as it starts from neutral atoms. Every run is a single point at a structure that r²SCAN relaxed in our DFT code, in a cell that a learned potential had quenched. A defect's structure is a minimum from a search about one site. It needn't be the lowest there, nor its charge the stable one. The cell has one defect for about 100 O, and a uniform background cancels any charge. Its O are matched to the perfect film's by the least movement, which also names any vacant site, and a distance from the defect is from the nearest of that site and its H. r²SCAN and LAK are meta-GGAs, and HSE06 is a screened hybrid. A quadrupole coupling, as NMR sees it, is C_Q = eQV_zz/h, where V_zz is the largest principal value in size of the electric field gradient at the nucleus, with the atoms at rest and no spin. η is that tensor's asymmetry, from 0 to 1, and near 1 the sign of C_Q means little. Q is 2.85783 for ²H, −25.58 for ¹⁷O, 772 for ¹¹⁵In, 107 for ⁷¹Ga and 122 for ⁶⁷Zn, in mb (Pyykkö, Mol. Phys. 116, 1328, 2018), the last good to 8%. The cores are frozen, so their polarisation is left out. The atoms described are any H, any hydroxyl's O, the nearest metal to any H on metal and, where electrons are trapped, the nearby metal or pair of metals whose spheres gain most s electrons in r²SCAN. Beside an H, those must also match the metals that hold the electrons in our DFT code. If that leaves no O or no metal, the most changed one is added, which is that within 4 Å whose 1s level the defect moves most, up or down. In, Ga and Zn count as bonded to O within 2.65, 2.35 and 2.5 Å, and to H within 2.45, 2.2 and 2.25, and H to O within 1.3.", "film's_making": "The film is modelled by 8 cubic, periodic and stoichiometric cells of 168 atoms, with no surface and no hydrogen of their own. A learned potential cooled each from a melt, at 10 K/ps from 1,900 to 700 K, in a swollen box that it then released, which left it less dense, with wider voids. r²SCAN relaxed the cells to zero pressure, though a cube keeps a shear stress of about 1 GPa, and aged them: it put a vacancy (neutral, and +2) or a proton at each O, or a hydride beside each metal atom, relaxed, undid that and relaxed again, and kept any form that was over 0.04 eV lower with no O–O or metal–metal bond. A wider search can still find lower ones. A sputtered or ALD film isn't made so, and its structure may differ.", "known_errors": "Against PySCF's r²SCAN with all electrons in 11 small molecules, the gradients at In, Ga and Zn were on average 10 to 12% too small with the usual potentials, and 2 to 4% with semicore ones, which free the next s and p shells. With either they were about 4% too small at O, and 3% too large at H. In four cells of amorphous InGaZnO₄, semicore potentials raised In's by 10%, Ga's by 9% and Zn's by 4%. No value here is corrected for that. In five defects' cells with the usual potentials, a cutoff of 600 eV or four k-points moved an element's in r²SCAN by under 1% on average. No larger cell was tried, and no second code has repeated a film.", "lab_check": "Against seven measured couplings of Zn, Ga and O in crystalline oxides and hydroxides, r²SCAN's median miss was 20%, which misses our bar of 15%, LAK's 20% and HSE06's 18%. r²SCAN's were 20 to 26% too small at three Ga, 43% at the one Zn, and up to 17% too large at three O. With semicore potentials, which we tried afterwards, its median miss was 18%. We found none at In or H, or in a film.", "series": "Quadrupole couplings: pairs of H in oxygen vacancies in amorphous InGaZnO₄ of low density (5.24 g/cm³)", "cell": {"name": "cell 4, site 124", "atoms_with_no_defect": "In24 Ga24 Zn24 O96", "side_Å": 13.5, "film's_density_g/cm³": 5.24}, "charge": "0", "hydrogen_is": "two H on metals", "metals_about_the_vacant_site_in_the_perfect_film": "In2Zn2", "atoms_within_4_Å_of_the_defect_or_described_below,_by_their_numbers_in_this_cell,_xyz_in_Å": "the vacant site: -1.56 -0.14 -1.17; H 167: 0.00 0.00 0.00; H 168: -2.17 -0.06 -1.67; Zn 52: -1.66 -0.90 -3.08; In 1: 0.23 -1.57 1.07; In 0: -3.63 -0.03 -0.40; In 6: 1.89 1.07 0.08; Zn 51: -0.91 2.22 -0.30; O 78: 2.22 -1.08 0.57; O 134: 0.44 2.25 1.24; O 77: -2.66 1.72 0.52; O 97: 0.74 2.24 -1.45; O 132: -1.90 -1.45 1.58; O 131: -3.66 -2.23 -0.53; O 162: -3.40 -1.27 -3.97; O 157: -5.10 0.35 -1.89; Ga 24: -4.57 0.08 -3.62; O 136: -0.30 -0.02 -4.14; O 126: 0.02 -0.34 3.13; O 88: -1.41 -2.82 -3.07; O 166: -0.65 -3.12 -0.11; O 90: 2.67 0.35 -1.73; Ga 41: 2.67 -1.43 -1.35; Ga 47: 0.10 1.57 2.96; Ga 40: -2.36 -2.94 0.55; In 2: 1.22 1.14 -3.18; O 83: 1.46 -2.16 -2.49; O 130: -4.00 1.72 -4.24; O 161: -1.91 3.62 -1.24; Zn 55: -3.12 -3.32 -3.59; Ga 35: -1.79 -1.03 3.38; O 106: -4.82 0.20 1.30; In 21: 0.10 -3.68 -2.02", "about_this_form": ["The film doesn't go back once this defect is undone, so its changes include a lasting rearrangement."], "nuclei": [{"nucleus": "²H of atom 167", "is": "an H on metal", "neighbours_(and_how_many_O_each_metal_has)": "In at 1.92 Å (5 O), In at 2.17 Å (5 O); nearest O at 2.53 and 2.60 Å", "C_Q_MHz": {"r²SCAN": 0.032, "LAK": 0.034, "HSE06": 0.033}, "η": {"r²SCAN": 0.59, "LAK": 0.58, "HSE06": 0.58}}, {"nucleus": "²H of atom 168", "is": "an H on metal", "neighbours_(and_how_many_O_each_metal_has)": "Zn at 1.72 Å (3 O), In at 1.93 Å (4 O); nearest O at 2.87 and 2.87 Å", "C_Q_MHz": {"r²SCAN": 0.058, "LAK": 0.061, "HSE06": 0.061}, "η": {"r²SCAN": 0.2, "LAK": 0.2, "HSE06": 0.2}}, {"nucleus": "¹⁷O of atom 126", "is": "the most changed O within 4 Å", "neighbours_(and_how_many_O_each_metal_has)": "Ga at 1.93 Å (4 O), Ga at 1.96 Å (4 O), Zn at 2.14 Å (4 O), In at 2.41 Å (5 O)", "from_the_defect_Å": 3.15, "in_the_perfect_film": "Ga at 1.87 Å (4 O), Ga at 1.87 Å (4 O), Zn at 2.02 Å (4 O)", "moved_from_there_Å": 0.27, "in_the_perfect_film_in_r²SCAN": {"C_Q_MHz": 4.34, "η": 0.6}, "C_Q_MHz": {"r²SCAN": -2.67, "LAK": -2.55, "HSE06": -2.78}, "η": {"r²SCAN": 0.66, "LAK": 0.71, "HSE06": 0.64}}, {"nucleus": "¹¹⁵In of atom 1", "is": "the nearest metal to an H on metal", "neighbours": "O at 2.11, 2.13, 2.19, 2.41 and 2.41 Å; H at 1.92 Å; nearest metal Ga at 2.97 Å", "from_the_defect_Å": 1.92, "in_the_perfect_film": "O at 2.10, 2.11, 2.14, 2.18 and 2.23 Å; nearest metal Ga at 2.89 Å", "moved_from_there_Å": 0.98, "in_the_perfect_film_in_r²SCAN": {"C_Q_MHz": 315, "η": 0.44}, "C_Q_MHz": {"r²SCAN": 215, "LAK": 210, "HSE06": 228}, "η": {"r²SCAN": 0.97, "LAK": 0.97, "HSE06": 0.96}}, {"nucleus": "⁶⁷Zn of atom 52", "is": "the nearest metal to an H on metal", "neighbours": "O at 1.93, 1.94 and 1.99 Å; H at 1.72 Å; nearest metal Zn at 2.88 Å", "from_the_defect_Å": 1.72, "in_the_perfect_film": "O at 1.96, 1.96, 2.01 and 2.02 Å; nearest metal Zn at 2.89 Å", "moved_from_there_Å": 0.22, "in_the_perfect_film_in_r²SCAN": {"C_Q_MHz": 14.0, "η": 0.9}, "C_Q_MHz": {"r²SCAN": 16.1, "LAK": 16.3, "HSE06": 16.5}, "η": {"r²SCAN": 0.85, "LAK": 0.85, "HSE06": 0.85}}], "other_atoms_within_4_Å": {"columns": "the atom (and its neighbours), its distance from the defect in Å, C_Q in MHz in the perfect film in r²SCAN, the same here in r²SCAN, LAK and HSE06, and η here in r²SCAN", "rows": ["In 0 (4 O and 1 H, was 6 O) 1.93 -118 -194 -193 -203 0.90", "In 6 (5 O and 1 H, was 5 O) 2.17 -244 -205 -201 -215 0.91", "Zn 51 (4 O, was 5 O) 2.42 22.3 34.1 34.9 34.5 0.24", "O 78 (In2GaZn) 2.53 -1.64 0.90 0.80 0.97 0.65", "O 134 (In2GaZn) 2.60 1.98 -1.30 -1.26 -1.30 0.48", "O 77 (In3Zn) 2.75 3.12 2.58 2.23 2.78 0.12", "O 97 (In2Zn2) 2.77 -2.12 2.44 2.32 2.45 0.27", "O 132 (InGa2, was In2Ga2) 2.86 2.54 -2.79 -2.56 2.96 0.99", "O 131 (In2Ga) 2.87 5.23 5.71 5.28 5.97 0.04", "O 162 (GaZn3) 2.88 -2.92 -3.03 -2.86 -3.18 0.57", "O 157 (InGaZn) 2.97 5.85 5.74 5.23 5.97 0.12", "Ga 24 (4 O) 3.09 14.0 14.9 14.9 15.3 0.71", "O 136 (InZn3) 3.10 2.26 2.03 1.81 2.14 0.83", "O 88 (InZn2) 3.18 4.35 4.53 4.16 4.75 0.35", "O 166 (In2Ga) 3.19 5.32 4.94 4.61 5.18 0.32", "O 90 (In2Ga) 3.20 3.31 3.42 3.16 3.56 0.87", "Ga 41 (4 O) 3.32 24.8 33.4 33.5 34.7 0.26", "Ga 47 (4 O) 3.35 12.9 -14.9 -14.8 -15.6 0.37", "Ga 40 (4 O) 3.38 21.4 15.5 15.5 16.1 0.40", "In 2 (5 O) 3.59 167 -200 -199 -213 0.77", "O 83 (InGaZn) 3.61 4.73 5.20 4.74 5.42 0.58", "O 130 (InGaZn) 3.62 5.48 5.76 5.36 5.97 0.34", "O 161 (In2Zn, was In2Zn2) 3.72 3.50 5.12 4.53 5.41 0.56", "Zn 55 (4 O) 3.90 -33.5 -33.2 -33.3 -35.0 0.64", "Ga 35 (4 O) 3.97 15.5 20.1 20.1 20.8 0.87", "O 106 (In2Ga) 3.99 5.29 5.12 4.62 5.39 0.62", "In 21 (5 O) 4.00 213 183 181 192 0.64"]}, "run_times": ["r²SCAN ground state, with core levels and field gradients, in VASP, 2 runs (168 to 169 atoms): 495 to 655 s each on 16 vCPUs (AMD EPYC).", "LAK ground state, with core levels and field gradients, in VASP (169 atoms): 894 s on 16 vCPUs (AMD EPYC).", "HSE06 ground state, with core levels and field gradients, in VASP (169 atoms): 3,429 s on 16 vCPUs (Intel Xeon)."]}